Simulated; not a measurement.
{"formula": "Fe3Ni6Ir", "space_group": "P2_1/m", "property": "Bader charges", "method": {"name": "r²SCAN, with Bader's analysis of the density", "program": "our DFT code", "known_error": "In our tests on over 100 crystals, our DFT code's and VASP's mean charges of an element differed by 0.01 e in the median, and by about 0.3 e at most, in perchlorates, where our DFT code's match a calculation with all the electrons."}, "notes": ["Sites are numbered by element in the order of the structure's list, and are given only where an element's atoms differ by 0.05 e or more.", "A Bader charge is not an oxidation state: in a salt it's usually smaller, and in an alloy it also counts how the atoms share the space.", "Our own script averages the atoms' charges, and gives any maximum of the density on a bond between two like atoms of a non-metal or metalloid to those atoms.", "Electrons between the atoms, as in an electride, count as an atom's unless the density has a maximum there.", "The values leave out spin–orbit coupling.", "The remaining notes are on the crystal's structure and ground state.", "r²SCAN puts the magnetic metals Cr, Fe and Co too low in energy beside many of their compounds, so one that has been made can seem unstable, most of all where that element is among its competing phases.", "r²SCAN can give a metal moments that are too large, or that the real one lacks, and can choose the wrong order."], "structure": {"cell": {"a": 6.714, "b": 4.113, "c": 8.756, "beta": 109.21}, "sites": [["Fe", "2e", 0.0927, 0.25, 0.2269], ["Fe", "2e", 0.2985, 0.25, 0.0306], ["Fe", "2e", 0.6926, 0.25, 0.6346], ["Ni", "2e", 0.1078, 0.25, 0.741], ["Ni", "2e", 0.3079, 0.25, 0.5366], ["Ni", "2e", 0.4945, 0.25, 0.3273], ["Ni", "2e", 0.5, 0.25, 0.8326], ["Ni", "2e", 0.6921, 0.25, 0.1308], ["Ni", "2e", 0.8953, 0.25, 0.9335], ["Ir", "2e", 0.8944, 0.25, 0.4301]], "relaxed_in": "r²SCAN", "starting_structure": "a calculated one from the Alexandria database"}, "values": {"mean_charges_e": {"Fe": 0.46, "Ni": -0.14, "Ir": -0.55}, "charges_of_unlike_sites_e": {"Ni1": -0.06, "Ni2": -0.05, "Ni3": -0.16, "Ni4": -0.14, "Ni5": -0.13, "Ni6": -0.27}, "mean_basin_volumes_Å3": {"Fe": 10.5, "Ni": 11.1, "Ir": 15.8}}, "ground_state": {"method": "r²SCAN", "program": "our DFT code", "energy_above_hull_meV_per_atom": 73, "magnetic_order": "ferromagnetic"}, "run_times": {"this_property": ["Our DFT code, r²SCAN single point with Bader charges (20 atoms, 384 k-points, spin-polarised): 3.2 min on 16 vCPUs (Intel Xeon)."]}}